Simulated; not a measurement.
{"formula": "Fe5Co6Al", "space_group": "Immm", "property": "surface energy and work function", "of": {"face": "(1 0 0)", "termination": "Fe5Co6Al, with Fe5Co6Al at 2.01 Å beneath it as cut"}, "method": {"name": "r²SCAN on a slab", "program": "dft", "known_error": "In our r²SCAN tests on four faces of Fe and Ni, work functions were 0.25 to 1.0 eV too low, and Fe's mean surface energy matched measurement; other magnets' are untested."}, "notes": ["The slab was started in the crystal's magnetic order, and no other was tried at the face.", "The surface stress is rough: in our test on one face of a metal, it went from 0.8 to 1.9 N/m with the mesh and the thickness.", "The moments are sizes, for each element's outermost atoms, however deep those lie. Each is within a sphere whose radius is about 0.4 of its atom's shortest bond, so a change in that bond at the face changes the value by that alone.", "The cut breaks 29.2 Fe–Co (2.44 to 2.47 Å), 17.5 Co–Co (2.80 to 2.86 Å), 11.7 Fe–Fe (2.84 to 2.85 Å), 5.8 Co–Al (2.48 Å) and 5.8 Fe–Al (2.82 Å) bonds per nm², for the two new faces together.", "The slab is bare and stoichiometric. A learned potential (PET-OMat) chose its cut and starting positions, from which r²SCAN relaxed it. A reconstruction may have been missed, and no other thickness was tried.", "The remaining notes are on the crystal's structure and ground state.", "r²SCAN puts the magnetic metals Cr, Fe and Co too low in energy beside many of their compounds, so one that has been made can seem unstable, most of all where that element is among its competing phases.", "r²SCAN can give a metal moments that are too large, or that the real one lacks, and can choose the wrong order."], "structure": {"cell": {"a": 4.015, "b": 5.678, "c": 12.056}, "sites": [["Fe", "2a", 0, 0, 0], ["Fe", "4i", 0, 0, 0.3353], ["Fe", "4j", 0.5, 0, 0.1671], ["Co", "4h", 0, 0.2561, 0.5], ["Co", "8l", 0, 0.2468, 0.169], ["Al", "2d", 0.5, 0, 0.5]], "relaxed_in": "r²SCAN", "starting_structure": "a calculated one from the Alexandria database", "slab": {"atoms": 72, "thickness_A": 12.0, "surface_cell": {"a": 5.68, "b": 12.06, "gamma": 90.0}}}, "values": {"surface_energy_J_per_m2": 2.66, "work_function_eV": 4.87, "tensile_surface_stress_averaged_over_directions_N_per_m": 2.3, "outer_atoms_move_out_from_slab_middle_A": {"Fe": -0.03, "Al": 0.07, "Co": -0.08}, "moment_within_spheres_of_topmost_atoms_μB": {"Fe": 3.11, "Co": 1.84}, "their_moment_within_spheres_in_the_crystal_μB": {"Fe": 3.08, "Co": 1.81}}, "ground_state": {"method": "r²SCAN", "program": "dft", "energy_above_hull_meV_per_atom": 1, "magnetic_order": "ferromagnetic"}, "run_times": {"this_property": ["The learned potential PET-OMat, first guess at the structure, which DFT may not use (12 atoms): 11 s on 4 vCPUs (AMD EPYC).", "The learned potential PET-OMat, screening and relaxations of candidate slabs, 3 runs (at most 96 atoms): from 22 s (1 face) to 2.6 min (14 faces) on 16 vCPUs (Intel Xeon), summing to 3.6 min.", "r²SCAN relaxation in a fixed cell, 4 runs (spin-polarised, cell with vacuum): from 1.9 min (72 atoms, 21 k-points, 4 steps) to 18 min (48 atoms, 30 k-points, 5 steps) on 16 vCPUs, summing to 26 min.", "r²SCAN relaxation in a fixed cell (24 atoms, 63 k-points, spin-polarised, cell with vacuum, 5 steps): 2.6 min on 4 vCPUs (Intel Xeon 6975P-C).", "r²SCAN single point, 8 runs (spin-polarised): from 2.1 min (12 atoms, 1,456 k-points) to 7.6 min (48 atoms, 56 k-points, cell with vacuum) on 16 vCPUs, summing to 32 min.", "r²SCAN single point (24 atoms, 140 k-points, spin-polarised, cell with vacuum): 6 s on one H100 GPU.", "r²SCAN single point (12 atoms, 1,540 k-points, spin-polarised): 13 min on 4 vCPUs (Intel Xeon Platinum 8259CL).", "Together these used 17 vCPU-hours and 6 s of an H100.", "These runs were for 5 cuts of its faces together."]}}